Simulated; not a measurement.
{"material": "amorphous Si₃N₄", "defect": "H in place of N", "method": "These results are calculated by density functional theory, in the hybrid HSE06 unless a key names another functional. The film is modelled by 6 periodic cells, with no surface, which were chosen from 32 for a low energy, a wide gap and few dangling bonds. First learned NEP potentials quenched them from the melt at about 20 K/ps and a chosen density, with springs against gas molecules, and the learned PET-MAD-S 1.6 annealed those. r²SCAN then aged each by keeping whichever of over 100 local disturbances lowered it, and r²SCAN+rVV10 relaxed it to zero stress. Plain r²SCAN then relaxed its atoms once more. Each site is a random N atom of a cell. The film only relaxes about the defect, and isn't melted or annealed with it, so an impurity that was there during growth may be bonded otherwise. Our plane-wave PAW DFT code relaxed each charge at fixed volume and spin, first in r²SCAN (500 eV) from distorted starts and from the neighbouring charges' structures, and then in HSE06 (450 eV) from the best of those, at Γ. Spin–orbit coupling and zero-point motion are left out. Charged cells have Kumagai and Oba's correction, and vertical levels that of Gake et al., both in our own code, with the film's dielectric constants from perturbation theory in r²SCAN, at Γ in one to three of its cells.", "known_error": "In our tests, mostly on vacancies, H and main-group guests in oxides and nitrides, a site's thermodynamic level in HSE06 moved by 0.05 eV in VASP at the same structures (root mean square), by 0.2 in a cell four times as large, and by 0.2 with 60% more starts, which moved a mean of six sites by 0.1. Most hardly moved, and a few by 1 eV or more. Those starts moved HSE06's vertical levels by 0.4 eV, and formation energies in both HSE06 and r²SCAN by 0.2, apart from two sites in Si₃N₄. Where we compared them, HSE06's gaps of such cells lay from about 1.5 eV under measured ones (SiO₂ and AlN) to about 1 over (Nb₂O₅), so whether a level near an edge is in a real film's gap isn't settled.", "check_against_measurements": "We found no measured level of an identified defect in an amorphous nitride. In HSE06, eleven vertical levels in amorphous oxides were 0.9 eV from measured absorption, photoemission and detrapping energies (root mean square), which misses our bar of 0.6, though an absorption also has the attraction that these leave out. The error in a change was 1.2 eV, against 2.1 for predicting none. HSE06's thermodynamic levels in two silicate glasses failed against redox potentials in melts: under 80% of pairs were in order, and changes were worse than predicting none. A melt compensates each charge and these cells don't, and the errors follow the defect's charge, by about 1 eV for each unit.", "warnings": ["Some of these results are doubtful; see the notes after them."], "definitions": "A level is the Fermi level at which two relaxed charges are equal in energy, whatever barrier lies between them. A vertical level keeps the atoms of its first charge, and has no attraction between electron and hole. Each method's edges are its own highest filled and lowest empty levels of the same cell with nothing added. They can be tail states, and they and the film's own traps can lie on the miscoordinated atoms that a fast quench leaves. U is the level at which a charge gains an electron less that at which it loses one. It is given only at sites where every carrier is on or beside the defect, so its mean needn't be the difference of the mean levels. A carrier counts as spread if under about half of it lies in a sphere of 15 atoms' volume. So small a cell can't hold a shallow, hydrogen-like state. A state with no unpaired electron is spin-restricted. Each method has its own state of each charge, which is the lowest that it found, except that one with a spread carrier has to be 0.7 eV lower to count, and one with a carrier trapped elsewhere 0.5 eV. Charges that weren't tried can be lower, as the film itself can trap further carriers. A bond is any contact within 0.45 Å of the covalent radii's sum that no third atom bridges at over 80°. Formation energies have the Fermi level at the method's own valence edge, and exchange atoms with H₂ molecules and N₂ molecules. They leave out what the glass itself gained, where undoing the defect shows a gain. An atom's spin or share is that in its Voronoi cell.", "charges_tried": ["+2", "+1", "0", "−1"], "site": "3 of 6", "place_angstrom": [6.62, 9.94, 8.14], "bonds_of_the_N_that_was_there_in_r2scan": "Si at 1.73, Si at 1.74, Si at 1.77 Å", "the_host_cells_atoms_by_number_of_bonds_in_r2scan": {"N": {"2": 2, "3": 58, "4": 4}, "Si": {"4": 46, "5": 2}}, "structure_before_relaxing_made_from_the_r2scan_host": {"lattice_angstrom": [[10.363, -0.041, -0.136], [-0.044, 10.863, -0.003], [-0.137, -0.004, 10.615]], "positions_angstrom": {"N1": [3.04, 2.51, 8.43], "N2": [-0.09, 9.05, 1.24], "N3": [1.96, 9.87, 6.26], "N4": [-0.07, 11.38, 4.75], "N5": [0.28, 3.41, 8.57], "N6": [6.81, 1.57, 6.49], "N7": [0.49, 6.35, 8.91], "N8": [5.92, 7.85, 3.99], "N9": [4.31, 0.57, 6.84], "N10": [3.05, 3.86, 4.14], "N11": [4.93, 1.54, 4.39], "N12": [10.06, 4.34, 0.41], "N13": [9.51, 6.53, 1.94], "N14": [2.11, 1.58, 4.83], "N15": [7.26, 5.48, 0.38], "N16": [8.99, 7.84, 4.51], "N17": [4.69, 0.67, 9.92], "N18": [4.78, 9.0, 10.05], "N19": [0.64, 0.8, 7.42], "N20": [9.69, 5.72, 6.24], "N21": [2.15, 7.24, 5.91], "N22": [6.83, 2.34, 9.8], "N23": [4.6, 6.34, 0.4], "N24": [0.63, 3.12, 2.92], "N25": [9.13, 1.8, 0.97], "N26": [2.05, 4.66, 6.71], "N27": [8.69, 7.51, 9.84], "N28": [7.23, 5.23, 6.66], "N29": [8.1, 3.93, 2.38], "N30": [4.66, 8.51, 6.81], "N31": [4.69, 3.41, 6.43], "N32": [3.4, 6.92, 8.5], "N33": [0.88, 5.75, 4.14], "N34": [4.54, 5.79, 5.53], "N35": [4.69, 3.61, 0.44], "N36": [1.81, 2.39, 0.62], "N37": [10.05, 8.76, 7.19], "N38": [7.55, 8.2, 1.79], "N39": [2.55, 10.18, 0.77], "N40": [6.65, 3.65, 4.76], "N41": [8.69, -0.62, 2.88], "N42": [6.31, 1.79, 1.8], "N43": [3.6, 1.41, 2.37], "N44": [8.1, 1.71, 3.92], "N45": [7.56, 7.81, 6.54], "N46": [8.73, 0.95, 8.56], "N47": [0.87, 8.62, 3.64], "N48": [9.04, 2.95, 6.47], "N49": [3.75, 7.38, 2.89], "N50": [0.96, 0.48, 2.42], "N51": [7.62, 5.99, 4.08], "N52": [3.59, 9.48, 4.52], "N53": [2.67, 10.45, 8.66], "N54": [5.63, 10.14, 2.57], "N55": [8.56, 5.0, 8.76], "N56": [6.17, 7.05, 8.76], "N57": [2.23, 7.42, 0.35], "N58": [7.39, 10.55, 0.2], "N59": [5.56, 5.2, 2.7], "N60": [2.22, 4.71, 9.71], "N61": [8.18, 10.38, 5.86], "N62": [0.71, 9.08, 9.41], "N63": [2.53, 4.99, 1.76], "Si64": [9.86, 1.98, 7.73], "Si65": [3.51, 10.14, 10.1], "Si66": [7.54, 6.21, 9.46], "Si67": [3.42, 2.16, 3.93], "Si68": [7.61, 0.29, 7.33], "Si69": [-0.07, 7.1, 3.56], "Si70": [3.61, 1.02, 8.36], "Si71": [1.25, 0.56, 5.87], "Si72": [4.93, 6.43, 3.76], "Si73": [6.28, 8.32, 7.52], "Si74": [5.98, 10.22, 9.72], "Si75": [1.0, 5.84, 5.91], "Si76": [5.22, 0.94, 2.8], "Si77": [3.81, 9.92, 6.21], "Si78": [7.52, 7.58, 3.44], "Si79": [2.05, 8.69, 4.9], "Si80": [8.7, 0.21, 4.36], "Si81": [7.75, 2.52, 5.39], "Si82": [1.98, 3.71, 8.28], "Si83": [2.07, 6.41, 9.5], "Si84": [8.74, 4.54, 7.14], "Si85": [10.15, 4.77, 9.37], "Si86": [2.92, 3.82, 0.46], "Si87": [9.01, 7.86, 0.9], "Si88": [2.27, 0.89, 1.43], "Si89": [0.0, 9.91, 2.71], "Si90": [6.99, 4.6, 3.44], "Si91": [5.61, 5.08, 0.93], "Si92": [0.8, 1.6, 3.7], "Si93": [5.21, 1.77, 6.05], "Si94": [1.71, 4.5, 3.22], "Si95": [7.26, 9.9, 1.81], "Si96": [1.07, 9.98, 7.97], "Si97": [3.63, 7.11, 6.8], "Si98": [0.2, 2.86, 1.2], "Si99": [5.88, 4.57, 6.0], "Si100": [3.42, 4.32, 5.73], "Si101": [7.94, 2.22, 2.23], "Si102": [5.66, 2.2, 0.15], "Si103": [3.22, 6.58, 1.46], "Si104": [8.75, 5.05, 1.27], "Si105": [8.83, 8.81, 6.04], "Si106": [4.71, 7.31, 9.63], "Si107": [1.38, 8.93, 0.37], "Si108": [10.0, 7.84, 8.69], "Si109": [8.15, 6.4, 5.68], "Si110": [8.03, 1.26, 10.16], "Si111": [4.7, 8.87, 3.36], "H112": [6.62, 9.94, 8.14]}}, "gap_in_hse06_ev": 4.19, "gap_in_r2scan_ev": 3.3, "levels": [{"charges": "+2/+1", "above_valence_edge_in_hse06_ev": 1.57, "below_conduction_edge_in_hse06_ev": 2.62, "above_valence_edge_in_r2scan_ev": 0.8, "notes_on_hse06": ["Here the spin changes on the atoms beside the H, and hardly on the H itself."]}, {"charges": "+1/0", "above_valence_edge_in_hse06_ev": -0.01, "below_conduction_edge_in_hse06_ev": 4.19, "above_valence_edge_in_r2scan_ev": -0.5, "notes_on_hse06": ["Here it lies below the valence edge, so charge +1 is at best metastable.", "Here the spin changes on the atoms beside the H, and hardly on the H itself."]}, {"charges": "0/−1", "above_valence_edge_in_hse06_ev": 2.96, "below_conduction_edge_in_hse06_ev": 1.23, "above_valence_edge_in_r2scan_ev": 2.28, "notes_on_hse06": ["Here a carrier lies mainly on the film's atoms beyond the defect's first neighbours at charge −1, in a trap that the film has anyway or that the defect made."]}, {"charges": "+2/0", "above_valence_edge_in_hse06_ev": 0.78, "below_conduction_edge_in_hse06_ev": 3.41, "above_valence_edge_in_r2scan_ev": 0.15}], "vertical_levels": [{"from_charge": "+2", "to_charge": "+1", "above_valence_edge_in_hse06_ev": 3.02, "below_conduction_edge_in_hse06_ev": 1.17}], "u_by_charge_in_hse06_ev": {"+1": -1.58}, "states_in_hse06": [{"charge": "+2", "unpaired_electrons": 0, "lowest_of_the_charges_tried_at_fermi_levels": "below 0.78 eV", "formation_energy_in_hse06_ev": 2.04, "formation_energy_in_r2scan_ev": 3.52, "correction_included_in_hse06_ev": 0.65, "bonds_of_the_added_H": "Si at 1.50 Å", "unpaired_electrons_tried_in_either_method": [0], "starts": {"HSE06": 1, "r²SCAN": 12}, "largest_force_ev_per_angstrom": 0.017, "relaxed_positions_of_atoms_that_moved_over_0.15_angstrom": {"N6": [6.67, 1.72, 6.65], "N22": [6.82, 2.15, 9.65], "N46": [8.87, 1.18, 8.81], "N48": [8.77, 2.85, 6.82], "N61": [7.95, 10.28, 5.64], "Si64": [10.05, 1.96, 7.86], "Si68": [7.51, 1.98, 8.07], "Si73": [6.19, 7.87, 7.34], "Si110": [8.14, 1.15, 10.36], "H112": [6.48, 10.12, 8.37]}}, {"charge": "+1", "unpaired_electrons": 1, "carriers": "on or beside the defect", "formation_energy_in_hse06_ev": 3.61, "formation_energy_in_r2scan_ev": 4.32, "correction_included_in_hse06_ev": 0.18, "bonds_of_the_added_H": "Si at 1.60, Si at 1.71 Å", "atoms_with_most_spin": [{"atom": "Si73", "spin": 0.39, "from_the_added_atom_angstrom": 2.8, "bonds": "N at 1.67, N at 1.75, N at 1.77 Å"}, {"atom": "H112", "spin": 0.14}], "other_minima": [{"uncorrected_energy_over_this_in_hse06_ev": 0.1, "unpaired_electrons": 1}], "unpaired_electrons_tried_in_either_method": [1], "starts": {"HSE06": 2, "r²SCAN": 17}, "largest_force_ev_per_angstrom": 0.037, "relaxed_positions_of_atoms_that_moved_over_0.15_angstrom": {"N6": [6.73, 1.84, 6.65], "N22": [6.77, 2.15, 9.75], "N46": [8.79, 1.22, 8.76], "N61": [7.95, 10.3, 5.66], "Si68": [7.2, 1.54, 8.21], "Si73": [6.26, 8.15, 7.53], "Si110": [8.14, 1.18, 10.38], "H112": [6.52, 10.82, 8.34]}}, {"charge": "0", "unpaired_electrons": 0, "carriers": "on or beside the defect", "lowest_of_the_charges_tried_at_fermi_levels": "above 0.78 eV and below 2.96 eV", "formation_energy_in_hse06_ev": 3.6, "formation_energy_in_r2scan_ev": 3.82, "bonds_of_the_added_H": "Si at 1.49 Å", "shortest_new_or_shortened_unbridged_contacts_between_the_films_cations": ["Si68–Si74 at 2.38 Å"], "other_minima": [{"uncorrected_energy_over_this_in_hse06_ev": 0.15, "unpaired_electrons": 0}], "unpaired_electrons_tried_in_either_method": [0, 2], "starts": {"HSE06": 2, "r²SCAN": 27}, "largest_force_ev_per_angstrom": 0.008, "relaxed_positions_of_atoms_that_moved_over_0.15_angstrom": {"N6": [6.72, 1.77, 6.68], "N17": [4.57, 0.76, 10.0], "N18": [4.85, 9.08, 9.9], "N22": [6.78, 2.19, 9.77], "N46": [8.75, 1.16, 8.77], "N56": [6.12, 6.88, 8.73], "N61": [7.96, 10.25, 5.64], "Si68": [7.06, 1.25, 8.27], "Si73": [6.29, 8.1, 7.48], "Si74": [6.0, 10.42, 9.6], "Si110": [8.13, 1.22, 10.39], "H112": [6.75, 9.34, 8.16]}}, {"charge": "−1", "unpaired_electrons": 1, "carriers": "some trapped elsewhere in the film", "lowest_of_the_charges_tried_at_fermi_levels": "above 2.96 eV", "formation_energy_in_hse06_ev": 6.56, "formation_energy_in_r2scan_ev": 6.1, "correction_included_in_hse06_ev": 0.28, "bonds_of_the_added_H": "Si at 1.50 Å", "shortest_new_or_shortened_unbridged_contacts_between_the_films_cations": ["Si68–Si74 at 2.38 Å"], "atoms_with_most_spin": [{"atom": "Si97", "spin": 0.54, "from_the_added_atom_angstrom": 4.1, "bonds": "N at 1.73, N at 1.78, N at 1.79 Å"}, {"atom": "N34", "spin": 0.12, "from_the_added_atom_angstrom": 5.1, "bonds": "Si at 1.72, Si at 1.75, Si at 1.78 Å"}], "other_minima": [{"uncorrected_energy_over_this_in_hse06_ev": 0.59, "unpaired_electrons": 1, "carriers": "on or beside the defect"}], "unpaired_electrons_tried_in_either_method": [1], "starts": {"HSE06": 3, "r²SCAN": 22}, "largest_force_ev_per_angstrom": 0.02, "relaxed_positions_of_atoms_that_moved_over_0.15_angstrom": {"N6": [6.73, 1.77, 6.67], "N17": [4.58, 0.79, 10.0], "N18": [4.88, 9.13, 9.97], "N32": [3.22, 7.25, 8.73], "N34": [4.71, 5.64, 5.22], "N46": [8.76, 1.17, 8.76], "N56": [6.06, 6.89, 8.76], "N57": [2.11, 7.4, 0.51], "N61": [7.95, 10.26, 5.65], "Si68": [7.06, 1.26, 8.26], "Si73": [6.24, 8.08, 7.47], "Si74": [6.01, 10.44, 9.6], "Si83": [1.99, 6.48, 9.62], "Si97": [3.51, 7.12, 7.03], "Si110": [8.14, 1.22, 10.38], "H112": [6.73, 9.32, 8.17]}}], "notes_on_the_results": {"warnings": ["In Si₃N₄, in both HSE06 and r²SCAN, a longer search lowered a few sites of defects in place of N by 2 eV or more, as the network rebonded about them, so these formation energies are the least settled."]}}